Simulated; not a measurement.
{"formula": "MgCdTe2", "space_group": "Cm", "property": "point defect", "of": {"defect": "Cd on Te's site", "site": ["Te", "2a", 0.814, 0, 0.9322]}, "method": {"name": "r²SCAN+rVV10 supercell at one k-point, searched from several starting structures in PBEsol, corrected for its size, and set against HSE06's band edges", "program": "VASP 6.6.1, with our DFT code for the band edges and the permittivity, and pydefect 0.10.1 for the correction", "known_error": "This sort of defect wasn't checked systematically, but donors' levels deeper than 0.1 eV were 0.4 eV from measured ones on average, and anion vacancies' 0.6 eV; formation energies were 0.5 eV off for Schottky and Frenkel pairs, nearly all in halides, and a like calculation of neutral oxygen vacancies was 0.8 eV off."}, "notes": ["Charges from +2 to −4 were calculated, in a supercell of 48 atoms whose images lie 12.1 Å apart. There, at one mean-value k-point, away from Γ, VASP relaxed 24 defect structures with PBEsol, and then, with r²SCAN+rVV10, the best at each charge that the defect held. A relaxation stops, often at its first step in the second functional, once it is predicted to gain under 4 meV more in the first or 8 meV in the second, and that gain is counted. One that runs out of steps may have up to 50 meV left. The size correction (after Kumagai and Oba) uses a static permittivity of 8.6 to 8.7 by axis. Of the four sites that Te has, only three were calculated.", "Only the nearest neighbours are listed, so longer bonds may be left out.", "The remaining notes are on the crystal's structure and ground state.", "The gap in r²SCAN+rVV10 is typically 20 to 30% too narrow, by our tests.", "With spin–orbit coupling a gap in r²SCAN+rVV10 is usually too narrow, so it needn't be nearer the real one than the gap without."], "caution": "Some of these results are doubtful; see the notes after them.", "values": {"host_band_gap_eV": 2.39, "stable_charges": [2, 0, -1], "further_charges_may_be_stable": true, "transition_levels": [{"charges": "+2/0", "above_valence_band_eV": 1.22, "below_conduction_band_eV": 1.17}, {"charges": "0/-1", "above_valence_band_eV": 2.13, "below_conduction_band_eV": 0.26}], "formation_energy_with_fermi_level_at_valence_band_top_eV": {"+2": 0.47, "+1": 1.74, "0": 2.9, "-1": 5.03, "-2": 7.71}, "formation_energy_with_fermi_level_in_mid_gap_eV": 2.86, "growth_for_these_energies": {"favours_the_defect": "most", "chemical_potentials_from_elements_at_0_K_eV": {"Cd": 0.0, "Te": -1.03}, "in_equilibrium_with": ["elemental Cd", "solid CdTe from the Materials Project"]}, "opposite_growth": {"chemical_potentials_from_elements_at_0_K_eV": {"Cd": -0.94, "Te": -0.09}, "in_equilibrium_with": ["solid CdTe from the Materials Project", "solid MgTe from the Materials Project", "solid MgTe₂ from the Materials Project"], "adds_to_formation_energy_eV": 1.89}, "unpaired_electrons": {"+2": 0, "0": 0, "-1": 1}, "capture_of_a_carrier": {"charge_before": 1, "captures": "electron", "zero_phonon_line_eV": 1.22, "relaxation_energy_eV": 0.82, "mean_phonon_energy_meV": 13, "huang_rhys_factor": 65.0, "classical_barrier_to_nonradiative_capture_eV": 0.05, "emission_peak_if_radiative_eV": null, "emission_width_at_300_K_eV": null}}, "structure": {"cell": {"a": 15.197, "b": 4.586, "c": 7.92, "beta": 100.07}, "sites": [["Mg", "2a", 0, 0, 0], ["Mg", "2a", 0.2507, 0, 0.7508], ["Cd", "2a", 0.5011, 0, 0.5003], ["Cd", "2a", 0.7504, 0, 0.2471], ["Te", "2a", 0.065, 0, 0.6922], ["Te", "2a", 0.3123, 0, 0.4398], ["Te", "2a", 0.5613, 0, 0.1826], ["Te", "2a", 0.814, 0, 0.9322]], "relaxed_in": "r²SCAN+rVV10", "starting_structure": "a calculated one from the Alexandria database"}, "ground_state": {"method": "r²SCAN+rVV10", "program": "our DFT code", "energy_above_hull_meV_per_atom": 2, "magnetic_order": "none"}, "notes_on_the_results": {"notes": ["Aligned by the mean electrostatic potential, HSE06's valence-band top lies 0.25 eV below r²SCAN+rVV10's, and its conduction-band bottom 0.10 eV above r²SCAN+rVV10's, whose gap is 2.04 eV with the supercell's settings. These values leave out spin–orbit coupling, which narrows the ground state's gap by 0.25 eV. Unless it is said below, a deep level stays put while those edges move, so its depth changes by that edge's shift.", "The level (+2/0) takes more than one electron at once, but there the charge +1 lies 0.05 eV higher, so near that a negative U isn't shown.", "At a charge of −1, with one unpaired electron and 59% of the atoms' spin on one Cd and two Mg, it has 3 Mg at 2.74 to 3.02 Å and 1 Cd at 2.81 Å, where Te had 3 Mg at 2.79 Å and 1 Cd at 2.83 Å, and lies 0.5 Å off the site, and one Cd atom has moved 1.4 Å off its site. At a charge of 0, it has 1 Cd at 2.78 Å and 3 Mg at 2.85 to 3.13 Å, where Te had 3 Mg at 2.79 Å and 1 Cd at 2.83 Å, and lies 0.5 Å off the site, and one Cd atom has moved 1.3 Å off its site. At a charge of +2, it has 3 Mg at 3.07 to 3.10 Å and 3 Te at 3.33 Å, where Te had 3 Mg at 2.79 Å and 1 Cd at 2.83 Å (of which 1 Cd is now 5.21 Å away), and lies 1.7 Å off the site.", "At a charge of −2 it or the atoms near it can rearrange, but the best such structure that was found misses being stable by 0.29 eV where it comes nearest: it has 3 Mg at 2.64 to 2.82 Å and 1 Cd at 2.69 Å, where Te had 3 Mg at 2.79 Å and 1 Cd at 2.83 Å, and lies 0.7 Å off the site, and one Cd atom has moved 1.8 Å off its site.", "These energies put the crystal 2 meV per atom above its competing phases of other formulas, which is within the functional's error, so it is taken as level with them, which narrows the chemical potentials' range or fixes them.", "At a charge of +1 the defect can capture an electron from the conduction-band bottom, which frees 1.22 eV. The atoms then move, by 13.9 amu^½ Å in mass-weighted distance, and give 0.82 eV to phonons, so the emission peaks at 0.41 eV. Of that relaxation, 0.08 eV is the correction for the cell's size, mostly for the ions' polarisation beyond it. The motion and its forces are only those within the cell. By the forces that set off that motion, the phonons' mean energy is 13 meV, and so the Huang–Rhys factor is 65. That makes the band 0.24 eV wide at half its height in the cold, and 0.49 eV at 300 K. The two states' parabolas cross 0.05 eV up, which is the classical barrier to capture without light. Any error in HSE06's gap passes into these energies. This capture is at the level (+1/0), 1.17 eV above the valence-band top and 1.22 eV below the conduction-band bottom. That isn't among the levels above, since the state at a charge of +1 misses being stable by 0.05 eV where it comes nearest. In that state, with one unpaired electron and 44% of the atoms' spin on two Cd, it has 1 Cd at 2.88 Å and 3 Mg at 2.92 to 3.24 Å, where Te had 3 Mg at 2.79 Å and 1 Cd at 2.83 Å, and lies 0.3 Å off the site. Stiff modes rule the phonons' mean energy, so the Huang–Rhys factor is a lower bound. By these energies so much of what the capture frees goes to phonons that it would hardly give light, so its peak and width are only for information. In our tests in GaN, this method's emission peaks were 0.15 to 0.9 eV too low.", "It didn't settle on every site, so a lower one may have been missed.", "A separate search, for the crystal's doping limits, found this defect lower, with a formation energy at the valence-band top of 0.17 eV at a charge of +2, 1.23 eV at +1, 4.60 eV at −1 and 6.73 eV at −2, though perhaps on another site. So a stable charge or a level may be missing or wrong here.", "With the Fermi level at the valence-band top, the formation energy is 11.21 eV at a charge of −3 and 14.76 eV at −4. By these runs those charges are never stable, and in a larger cell the defect may not keep them."]}, "run_times": {"this_property": ["Our DFT code, r²SCAN single point, 2 runs (8 atoms): 9 s (36 k-points) and 25 s (128 k-points) on 4 vCPUs.", "Our DFT code, r²SCAN single point with band energies (8 atoms, 36 k-points, bands at 100 k-points): 13 s on 16 vCPUs (AMD EPYC).", "Our DFT code, r²SCAN single point with band energies, 4 runs (8 atoms): from 8 s (36 k-points, bands at 10 k-points) to 24 s (80 k-points, bands at 4 k-points) on 4 vCPUs (AMD EPYC), summing to 51 s.", "Our DFT code, HSE06 single point with band energies (8 atoms, 36 k-points, bands at 1 k-point): 64 s on 16 vCPUs (AMD EPYC).", "Our DFT code, r²SCAN DFPT Γ-point phonons, permittivity and Born charges with their ground state (8 atoms, 72 k-points, further k-points of its own for the field's response): 1.8 min on 16 vCPUs (AMD EPYC).", "pydefect, finite-size charge corrections, 28 runs: 2 to 3 s each on 4 vCPUs (AMD EPYC), summing to 62 s.", "Its runs, timed or not, include those on the perfect crystal, and any on an element, but not those behind its hull of competing phases."]}}